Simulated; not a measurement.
{"formula": "RbTiNbO5", "space_group": "Pnma", "property": "electric field gradients and quadrupole couplings", "method": {"name": "r²SCAN", "program": "dft", "known_error": "In our tests on 74 crystals, 83 quadrupole couplings of various elements lay typically 10% from the measured ones, and within 25% four times in five, though small ones can be far off."}, "notes": ["The gradients are for atoms at rest. Vzz is the tensor's principal value of largest size. A coupling is the size of eQVzz/h, for the isotope's tabulated quadrupole moment Q (Stone, IAEA, INDC(NDS)-0833, 2021). A site's number counts its element's sites in the structure's order.", "The remaining notes are on the crystal's structure and ground state.", "In a wide-gap oxide of Ti, V, Nb, Ta, Mo or W, the gap in r²SCAN is typically 0 to 15% below the measured edge of absorption, by our tests."], "caution": "Some of these results are doubtful; see the notes after them.", "structure": {"cell": {"a": 6.454, "b": 3.807, "c": 19.049}, "sites": [["Rb", "4c", 0.2149, 0.25, 0.1938], ["Ti", "4c", 0.1804, 0.25, 0.5328], ["Nb", "4c", 0.2269, 0.25, 0.894], ["O", "4c", 0.0315, 0.25, 0.6163], ["O", "4c", 0.1587, 0.25, 0.8035], ["O", "4c", 0.2641, 0.25, 0.4234], ["O", "4c", 0.3556, 0.25, 0.0099], ["O", "4c", 0.4324, 0.25, 0.5706]], "relaxed_in": "r²SCAN", "starting_structure": "a calculated one from the Materials Project"}, "values": {"sites": {"Rb": {"Vzz_1e21_V_per_m2": 2.19, "asymmetry": 0.72, "isotope": "87Rb", "quadrupole_coupling_size_MHz": 7.06, "highest_NQR_line_MHz": 3.82}, "Ti": {"Vzz_1e21_V_per_m2": -0.93, "asymmetry": 0.95, "isotope": "49Ti", "quadrupole_coupling_size_MHz": 5.55, "highest_NQR_line_MHz": 1.07}, "Nb": {"Vzz_1e21_V_per_m2": -4.17, "asymmetry": 0.65, "Vzz_axis": "along a (towards a neighbouring O)", "isotope": "93Nb", "quadrupole_coupling_size_MHz": 32.3, "highest_NQR_line_MHz": 5.19}, "O1": {"Vzz_1e21_V_per_m2": -0.91, "asymmetry": 0.05, "isotope": "17O", "quadrupole_coupling_size_MHz": 0.56, "highest_NQR_line_MHz": 0.168}, "O2": {"Vzz_1e21_V_per_m2": -3.05, "asymmetry": 0.52, "isotope": "17O", "quadrupole_coupling_size_MHz": 1.89, "highest_NQR_line_MHz": 0.54}, "O3": {"Vzz_1e21_V_per_m2": -3.02, "asymmetry": 0.91, "isotope": "17O", "quadrupole_coupling_size_MHz": 1.87, "highest_NQR_line_MHz": 0.502}, "O4": {"Vzz_1e21_V_per_m2": 2.4, "asymmetry": 0.37, "isotope": "17O", "quadrupole_coupling_size_MHz": 1.49, "highest_NQR_line_MHz": 0.435}, "O5": {"Vzz_1e21_V_per_m2": 1.36, "asymmetry": 0.46, "isotope": "17O", "quadrupole_coupling_size_MHz": 0.84, "highest_NQR_line_MHz": 0.243}}}, "ground_state": {"method": "r²SCAN", "program": "dft", "energy_above_hull_meV_per_atom": 0, "magnetic_order": "none"}, "notes_on_the_results": {"notes": ["By Löwdin's projections, Nb's d orbitals hold 3.08 electrons, and dxy + dx²−y² − (dxz + dyz)/2 − dz² is +0.04, with z along the axis of Vzz. These counts move charge from anions to cations, so they compare only between sites with like neighbours, and to about 0.03 electron. A positive imbalance makes Vzz more positive, but uneven p orbitals, which aren't counted, often outweigh it.", "Where the asymmetry is near 1, Vzz's sign and axis say little."]}, "run_times": {"this_property": ["r²SCAN single point with electric field gradients (32 atoms, 100 k-points): 22 s on 16 vCPUs (Intel Xeon).", "r²SCAN single point (32 atoms, 100 k-points): 20 s on 16 vCPUs (Intel Xeon).", "Together these used 11 vCPU-minutes."]}}